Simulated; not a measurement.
{"material": "amorphous Ta₉₃Pb₇ oxide", "family": "optical oxide films and glasses", "design": {"base": "Ta", "second": "Pb", "second_percent": 7, "third": null, "third_percent": 0, "fourth": null, "fourth_percent": 0}, "nominal_atomic_percent": {"O": 70.54, "Pb": 2.06, "Ta": 27.39}, "method": "One cell of this glass, which learned potentials quenched from the melt and DFT then relaxed. One cell's values scatter about the glass's. Springs kept the hot anions from pairing. So fast a quench leaves more disorder than a real glass has, and the composition may really crystallise or unmix. VASP then calculated the cells in r²SCAN+rVV10 at one k-point, without spin. A cell counts as relaxed if no force is over 0.15 eV/Å. A learned potential proposes how the ions follow a strain or a field, and directions in which it slides are pinned. That can leave one cell's modulus a fifth too high. The moduli are Voigt's averages, an upper bound. Neighbours are counted within 1.32 times the cation's usual distance to its three nearest anions, and their means are over the cations. The mean bond length averages each kind of bond's median. The formation energy is from the elements' crystals and molecules, whose runs had their own cutoff and k-meshes, with no correction. The electrons' responses are plain r²SCAN's. The spectrum is of independent electrons on a finer mesh, with the empty bands raised by HSE06's shift. Tauc's line is fitted where α is 30,000 to 200,000 per cm, and no gap is given where it ends well below the cells' lowest transitions. The index is at 633 nm, from ε∞ in a finite field, with that spectrum's dispersion.", "check_against_measurements": {"summary": "Against measurements on dense films and bulk glasses of oxides and oxynitrides, this method's mean error, and its root-mean-square error in a change, were: density 1% low and 5% (45 cases); Young's modulus 18% low and 21% (29 cases); index 1% high and 3% (34 cases); dielectric constant κ 3% low and 37% (76 cases); Tauc gap 13% low and 23% (31 cases, and 1 with no value). Over amorphous materials of all sorts, they were 1% high and 2% for 50 bond lengths, and 1% high and 13% for 53 coordination numbers. No formation energy or thermal conductivity was compared.", "properties": {"density": {"bar": "met", "least_change_taken_as_resolved": "12%"}, "Young's modulus": {"bar": "missed, with an error in a change of 21% (23% among films), against a bar of 11% and 64% for predicting no change", "least_change_taken_as_resolved": "26%"}, "refractive index": {"bar": "missed, with an error in a change of 4.1% among films, against a bar of 3.5% and 19% for predicting no change", "least_change_taken_as_resolved": "7%"}, "dielectric constant κ": {"bar": "missed, with an error in a change of 37% (45% among films), against a bar of 15% and 90% for predicting no change", "least_change_taken_as_resolved": "57%"}, "Tauc gap": {"bar": "missed, with an error in a change of 23%, against a bar of 9% and 39% for predicting no change", "least_change_taken_as_resolved": "26%"}, "mean bond length": {"bar": "missed, with an error in a change of 2.7% among films, against a bar of 2% and 22% for predicting no change", "least_change_taken_as_resolved": "4%"}, "mean coordination number": {"bar": "missed, with an error in a change of 13% (15% among films), against a bar of 10% and 69% for predicting no change", "least_change_taken_as_resolved": "17%"}}}, "atoms_in_the_cell": {"O": 72, "Pb": 2, "Ta": 28}, "density_g_per_cm3": 6.961, "youngs_modulus_gpa": 56.223, "mean_coordination": 5.233, "mean_bond_length_angstrom": 1.962, "formation_energy_ev_per_atom": -2.936, "bulk_modulus_gpa": 30.968, "shear_modulus_gpa": 23.477, "failures": [], "structure_from_the_learned_potential": {"cubic_cell_side_angstrom": 11.787, "positions_angstrom": {"O": [[1.827, 3.349, 10.857], [6.676, 9.093, 8.454], [9.544, 9.025, 7.656], [0.47, 0.778, 11.46], [6.869, 10.321, 1.6], [9.178, 9.833, 2.866], [5.123, 6.71, 4.931], [6.879, 3.405, 0.214], [1.68, 5.497, 0.761], [2.037, 6.161, 9.857], [5.34, 4.512, 6.597], [5.47, 2.567, 8.343], [8.785, 6.766, 3.173], [3.252, 8.017, 6.65], [5.126, 1.609, 5.464], [4.259, 9.09, 4.036], [2.342, 5.87, 4.93], [10.869, 2.833, 11.547], [9.287, 4.224, 1.734], [5.008, 2.408, 2.421], [9.107, 8.531, 0.425], [0.368, 5.987, 3.039], [0.265, 5.006, 6.464], [2.88, 2.722, 7.49], [10.446, 8.602, 4.874], [4.19, 0.103, 7.364], [5.43, 7.734, 1.722], [9.943, 6.504, 7.867], [10.303, 11.178, 0.825], [2.061, 10.443, 10.908], [7.739, 7.683, 5.962], [0.238, 11.16, 4.013], [7.648, 1.523, 6.699], [2.856, 7.203, 2.839], [7.632, 4.945, 5.051], [1.359, 3.183, 4.246], [1.893, 1.254, 9.422], [11.512, 3.858, 9.064], [11.1, 7.128, 10.381], [6.227, 5.099, 2.671], [4.22, 4.696, 0.604], [8.107, 10.461, 5.419], [7.821, 10.706, 10.992], [10.931, 1.736, 5.254], [11.251, 0.972, 9.154], [11.224, 9.895, 9.706], [8.619, 2.242, 10.006], [6.604, 11.732, 8.616], [0.35, 8.652, 2.191], [7.018, 6.222, 7.88], [1.567, 8.63, 4.749], [0.667, 7.86, 7.996], [9.02, 1.696, 1.009], [10.697, 6.453, 1.029], [2.699, 0.912, 3.645], [6.943, 8.482, 3.475], [10.59, 4.58, 4.272], [4.177, 4.466, 9.796], [1.573, 10.913, 8.171], [1.596, 0.812, 6.014], [9.164, 4.959, 10.792], [2.513, 8.029, 0.241], [3.109, 5.617, 7.646], [9.442, 3.69, 6.951], [11.678, 1.581, 2.525], [4.063, 9.988, 1.216], [3.349, 8.458, 9.423], [8.781, 7.738, 9.737], [5.54, 8.778, 10.922], [7.697, 6.476, 0.652], [4.616, 11.0, 10.377], [5.314, 11.379, 3.4]], "Pb": [[8.973, 0.515, 8.378], [8.797, 2.759, 4.947]], "Ta": [[5.928, 1.162, 7.295], [5.336, 9.562, 2.514], [10.646, 4.792, 7.65], [8.787, 3.194, 11.516], [4.119, 4.042, 7.962], [3.391, 7.575, 4.795], [6.501, 5.908, 6.013], [1.54, 7.188, 1.611], [8.53, 9.012, 4.562], [8.677, 10.164, 1.043], [0.111, 9.315, 3.93], [7.968, 7.875, 7.947], [9.472, 6.754, 11.372], [0.788, 4.883, 4.609], [10.842, 1.17, 0.962], [3.703, 9.389, 11.186], [2.718, 4.93, 11.045], [6.311, 10.271, 9.98], [2.502, 0.764, 7.608], [4.477, 1.144, 3.793], [0.326, 2.39, 10.094], [2.485, 7.328, 8.265], [10.808, 8.226, 8.859], [0.791, 11.235, 9.85], [10.129, 5.532, 2.66], [0.635, 1.279, 4.384], [6.963, 6.835, 2.288], [5.597, 3.874, 1.434]]}}, "structure_relaxed_by_dft": {"cubic_cell_side_angstrom": 11.653, "positions_angstrom": {"O": [[1.985, 3.516, 10.546], [6.524, 8.991, 8.293], [9.315, 9.012, 7.582], [0.618, 0.836, 11.472], [6.934, 10.274, 1.656], [9.35, 9.645, 2.877], [5.035, 6.653, 4.752], [6.778, 3.303, 0.148], [1.428, 5.243, 0.713], [1.713, 6.125, 9.51], [5.17, 4.418, 6.43], [5.396, 2.628, 8.341], [8.716, 6.675, 3.153], [3.111, 8.042, 6.431], [5.097, 1.623, 5.44], [4.233, 9.058, 3.964], [2.343, 5.79, 4.821], [10.81, 2.824, 11.472], [9.153, 4.128, 1.658], [4.738, 2.442, 2.385], [9.107, 8.436, 0.472], [0.353, 5.917, 3.033], [0.21, 5.147, 6.467], [2.751, 2.71, 7.567], [10.361, 8.384, 4.873], [4.214, 0.109, 7.334], [5.386, 7.632, 1.711], [9.698, 6.502, 7.841], [10.383, 11.043, 0.871], [2.013, 10.012, 10.954], [7.628, 7.567, 5.883], [0.15, 11.022, 3.942], [7.599, 1.606, 6.643], [2.776, 7.081, 2.685], [7.503, 4.859, 4.928], [1.301, 3.089, 4.488], [2.078, 1.142, 9.558], [11.368, 3.793, 9.005], [10.95, 7.132, 10.234], [6.151, 4.964, 2.597], [4.138, 4.792, 0.555], [8.077, 10.389, 5.325], [7.843, 10.547, 10.878], [10.68, 1.565, 5.406], [11.34, 1.005, 9.047], [11.033, 9.925, 9.657], [8.621, 2.154, 9.832], [6.622, 11.644, 8.569], [0.343, 8.543, 1.926], [6.794, 6.115, 7.765], [1.462, 8.541, 4.439], [0.559, 7.968, 7.798], [8.926, 1.587, 0.974], [10.627, 6.33, 0.992], [2.576, 0.87, 3.76], [6.904, 8.416, 3.423], [10.462, 4.456, 4.222], [4.148, 4.82, 9.62], [1.702, 10.698, 8.284], [1.484, 0.707, 6.145], [9.068, 4.876, 10.606], [2.701, 7.365, 0.032], [3.004, 5.606, 7.404], [9.349, 3.701, 6.856], [11.484, 1.701, 2.678], [4.019, 9.733, 1.17], [3.382, 8.238, 9.228], [8.542, 7.69, 9.702], [5.615, 8.572, 10.794], [7.616, 6.399, 0.637], [4.546, 10.714, 10.214], [5.219, 11.332, 3.261]], "Pb": [[9.127, 0.538, 8.126], [8.681, 2.689, 4.852]], "Ta": [[5.897, 1.227, 7.276], [5.348, 9.499, 2.486], [10.478, 4.795, 7.669], [8.675, 3.107, 11.355], [4.024, 4.063, 7.901], [3.263, 7.551, 4.604], [6.341, 5.817, 5.871], [1.399, 6.969, 1.514], [8.482, 8.881, 4.545], [8.713, 10.099, 1.018], [11.581, 9.203, 3.68], [7.82, 7.714, 7.876], [9.339, 6.672, 11.217], [0.759, 4.829, 4.659], [10.792, 1.224, 1.057], [3.762, 9.046, 11.03], [2.654, 5.259, 10.865], [6.312, 10.137, 9.835], [2.521, 0.723, 7.675], [4.352, 1.183, 3.789], [0.5, 2.426, 10.073], [2.36, 7.291, 8.028], [10.637, 8.291, 8.756], [0.9, 11.086, 9.942], [10.014, 5.416, 2.614], [0.561, 1.203, 4.517], [6.88, 6.711, 2.289], [5.439, 3.819, 1.332]]}}, "run_times": ["melt and quench on the learned potential PET-MAD-S 1.6 (with VASP's single points, to correct its pressure), 6 runs (102 atoms): 3,598 to 12,941 s each on 4 vCPUs (AMD EPYC, Intel Xeon).", "r²SCAN+rVV10 relaxation in VASP, 6 runs (102 atoms): 1,258 to 2,185 s each on 16 vCPUs (AMD EPYC).", "r²SCAN response to a field in VASP, 4 runs (102 atoms): 3,271 to 7,019 s each on 16 vCPUs (AMD EPYC).", "r²SCAN+rVV10 force constants in VASP, 4 runs (102 atoms): 720 to 1,387 s each on 16 vCPUs (AMD EPYC, Intel Xeon).", "r²SCAN+rVV10 elastic constants in VASP, 6 runs (102 atoms): 1,042 to 2,281 s each on 16 vCPUs (AMD EPYC, Intel Xeon).", "HSE06 levels in VASP, 4 runs (102 atoms): 291 to 433 s each on 16 vCPUs (AMD EPYC, Intel Xeon).", "r²SCAN optical spectrum in VASP, 4 runs (102 atoms): 731 to 961 s each on 16 vCPUs (AMD EPYC, Intel Xeon)."]}